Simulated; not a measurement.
{"formula": "GaN", "space_group": "F-43m", "property": "relaxed structure and ground state", "method": {"name": "PBE", "program": "dft", "in_general": "The crystal is relaxed with density functional theory in a plane-wave PAW code, using PBE, a GGA functional, with spin. DFT starts from a learned potential's guess (PET-MAD or PET-OMat) where that lies near the starting structure, and from the starting structure too where the guess goes far. A few collinear magnetic orders are tried wherever a moment survives, and the relaxation keeps the starting symmetry unless such an order lowers it. All this is at 0 K, for perfectly ordered crystals, without zero-point energy, spin–orbit coupling, a Hubbard U or long-range dispersion forces."}, "structure": {"cell": {"a": 4.548}, "sites": [["Ga", "4a", 0, 0, 0], ["N", "4c", 0.25, 0.25, 0.25]], "relaxed_in": "PBE", "starting_structure": "a calculated one from the Open Quantum Materials Database", "before_relaxation": {"space_group": "F-43m", "cell": {"a": 4.516}, "sites": [["Ga", "4a", 0, 0, 0], ["N", "4c", 0.25, 0.25, 0.25]]}}, "values": {"volume_Å3_per_atom": 11.76, "density_g_per_cm3": 5.91, "formation_energy_eV_per_atom": -0.437, "band_gap_eV": 1.54, "least_direct_gap_eV": 1.54, "magnetic_order": "none"}, "notes_on_the_results": {"notes": ["Relaxed GaN: space group F-43m, 2 atoms in the primitive cell, 11.76 Å³ per atom, 5.91 g/cm³", "Neighbours: Ga has 4 N at 1.97 Å [GaN₄ tetrahedron]. N has 4 Ga at 1.97 Å. The shortest Ga–Ga distance is 3.22 Å.", "Formation energy: −0.437 eV per atom, from α-Ga (space group Cmce) and N₂ molecules.", "Magnetism: no moments survive from a start with parallel spins.", "Band gap (PBE): 1.54 eV, direct, at Γ."]}, "run_times": {"this_calculation": ["PBE single point, 2 runs (2 atoms): 1 s (7×7×7 k-mesh, spin-polarised) and 1 s (12×12×12 k-mesh) on 4 vCPUs (Intel Xeon).", "PBE relaxation (2 atoms, 7×7×7 k-mesh, 5 steps): 5 s on 4 vCPUs (Intel Xeon).", "PBE single point with band energies, 2 runs (2 atoms, 7×7×7 k-mesh): 1 s (bands at 96 k-points) and 2 s (bands at 2 k-points) on 4 vCPUs (Intel Xeon).", "Together these used 40 vCPU-seconds."]}}